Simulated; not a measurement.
{"formula": "CsHgAsCl6", "space_group": "P312", "property": "refractive index and optical absorption", "method": {"name": "r²SCAN+rVV10 by independent particles, moved to HSE06's gap, without excitons, local fields, phonons or spin–orbit coupling", "program": "dft", "known_error": "In our tests on 54 crystals with direct gaps over 1.2 eV, it missed the refractive index measured below the gap by 3% on average, while Abbe numbers were about a quarter too high, and absorption near the edge was often only half the measured."}, "notes": ["If p, d or f levels of Hg form a band edge, spin–orbit coupling mixes them, which can brighten a weak or forbidden transition, though not one that parity forbids, and can shrink the spread between polarisations.", "The onsets share the error of HSE06's gap. In our tests on 150 semiconductors to which it gave 1 to 4 eV, HSE06 missed the measured gap by 0.3 eV on average, and was up to about 1 eV too narrow in ionic ones.", "Coordinates of k are in the reciprocal axes of the conventional cell.", "The remaining notes are on the crystal's structure and ground state.", "The gap of a halide in r²SCAN+rVV10 is typically 25 to 35% too narrow, by our tests."], "caution": "Some of these results are doubtful; see the notes after them.", "values": {"refractive_index_at_long_wavelengths": 1.89, "electronic_permittivity": 3.57, "refractive_index_at_589_nm": 1.96, "refractive_index_at_589_nm_by_polarisation": {"across c": 1.97, "along c": 1.94}, "birefringence_at_long_wavelengths": 0.02, "birefringence_at_589_nm": 0.027, "abbe_number": 18, "onset_of_direct_absorption_at_1_per_μm_eV": 4.08, "onset_above_band_gap_eV": 0.27, "onset_of_direct_absorption_at_10_per_μm_eV": 4.67, "direct_absorption_at_589_nm_per_μm": 0, "efficiency_of_an_ideal_solar_cell_0.5_μm_thick_by_direct_absorption_percent": 0.0}, "structure": {"cell": {"a": 6.702, "c": 7.689}, "sites": [["Cs", "1a", 0, 0, 0], ["Hg", "1d", "1/3", "2/3", 0.5], ["As", "1f", "2/3", "1/3", 0.5], ["Cl", "6l", 0.378, 0.0186, 0.3078]], "relaxed_in": "r²SCAN+rVV10", "starting_structure": "a calculated one from the Alexandria database"}, "ground_state": {"method": "r²SCAN+rVV10", "program": "dft", "energy_above_hull_meV_per_atom": 99, "magnetic_order": "none"}, "notes_on_the_results": {"notes": ["Every transition is moved up by 0.72 eV, which makes the least direct gap 4.01 eV, as in HSE06. The band gap in HSE06 is 3.81 eV, and without phonons nothing is absorbed between the two.", "The transition across r²SCAN+rVV10's least direct gap, at a point near k = (0, 0, 0.25), is weak: its Kane energy 2|p|²/m is 0.05 eV, as a mean over polarisations (0.00 across c and 0.14 along c). The first transition at that point whose mean Kane energy is 1 eV or more lies 0.85 eV higher.", "Some polarisation reaches 1 per μm at 4.06 eV, but from 4.22 to 4.50 eV none does, and only at 4.63 eV do they all. By axis, it is first reached at 4.06 eV across c and 4.63 eV along c. In between, the strongest absorption falls back to 0.04 per μm, at 4.26 eV.", "Up to 11 eV, the mean ε₂, smoothed by 0.1 eV, has peaks of 8.1 at 4.9 eV, 11 at 6.6 eV, 0.87 at 8.1 eV and 2.7 at 9.4 eV.", "A weaker band lies below the main absorption, and the onset at 1 per μm may be either's."]}, "run_times": {"this_property": ["HSE06 single point with band energies (9 atoms, 3×3×3 k-mesh, bands at 6 k-points): 24 s on 16 vCPUs (Intel Xeon).", "r²SCAN+rVV10 single point with independent-particle optics (9 atoms, 81 k-points, 95 bands, k·p interpolation between the k-points): 56 s on 4 vCPUs (Intel Xeon).", "r²SCAN+rVV10 single point with independent-particle optics (9 atoms, 81 k-points, 1 k-point for the optics, 22 empty bands): 37 s on 4 vCPUs (Intel Xeon).", "Together these used 13 vCPU-minutes."]}}